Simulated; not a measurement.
{"formula": "Ga", "space_group": "C2/m", "property": "electric field gradients and quadrupole couplings", "method": {"name": "r²SCAN", "program": "dft", "known_error": "In our tests on 74 crystals, 83 quadrupole couplings of various elements lay typically 10% from the measured ones, and within 25% four times in five, though small ones can be far off."}, "notes": ["The gradients are for atoms at rest. Vzz is the tensor's principal value of largest size. A coupling is the size of eQVzz/h, for the isotope's tabulated quadrupole moment Q (Stone, IAEA, INDC(NDS)-0833, 2021). A site's number counts its element's sites in the structure's order."], "caution": "Some of these results are doubtful; see the notes after them.", "values": {"sites": {"Ga1": {"Vzz_1e21_V_per_m2": 3.51, "asymmetry": 0.42, "Vzz_axis": "at 68° to its shortest bond (to Ga)", "isotope": "69Ga", "quadrupole_coupling_size_MHz": 14.5, "highest_NQR_line_MHz": 7.46}, "Ga2": {"Vzz_1e21_V_per_m2": -3.34, "asymmetry": 0.98, "isotope": "69Ga", "quadrupole_coupling_size_MHz": 13.8, "highest_NQR_line_MHz": 7.94}}}, "structure": {"cell": {"a": 7.871, "b": 2.774, "c": 5.376, "beta": 112.2}, "sites": [["Ga", "2a", 0, 0, 0], ["Ga", "4i", 0.1792, 0, 0.6614]], "relaxed_in": "r²SCAN", "starting_structure": "a calculated one from the Alexandria database"}, "ground_state": {"method": "r²SCAN", "program": "dft", "energy_above_hull_meV_per_atom": 87, "magnetic_order": "none"}, "notes_on_the_results": {"notes": ["By Löwdin's projections, Ga1's p orbital along the axis of Vzz holds 0.56 electrons, and the two across it 0.65 each on average; Ga2's p orbital along the axis of Vzz holds 0.66 electrons, and the two across it 0.59 each on average. These counts move charge from anions to cations, so they compare only between sites with like neighbours, and to about 0.03 electron. In our tests an imbalance of under 0.2 electron followed the gradient poorly.", "Where the asymmetry is near 1, Vzz's sign and axis say little.", "The remaining notes are on the crystal's structure and ground state.", "The crystal's relaxation began in space group P-1 with 3 atoms in the primitive cell, and ended within 0.03 Å of the higher symmetry of space group C2/m.", "Another structure of this formula, a measured one (COD 9008085) in space group Cmce, lies 86 meV per atom below the crystal."]}, "run_times": {"this_property": ["r²SCAN single point with electric field gradients, 2 runs (3 atoms): 42 s (7,800 k-points) and 59 s (20,520 k-points) on 16 vCPUs (Intel Xeon).", "r²SCAN single point (3 atoms, 4,224 k-points): 30 s on 16 vCPUs (Intel Xeon).", "Together these used 35 vCPU-minutes."]}}